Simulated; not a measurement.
{"formula": "V2Rh2Au", "space_group": "P4/mbm", "property": "orbital make-up of the electronic states", "method": {"name": "r²SCAN, with Löwdin's projections of the states", "program": "our DFT code", "known_error": "In our tests on 61 crystals, our DFT code and VASP agreed within 0.05 eV on a centre and 1 point on a share nine times in ten, but another choice of orbitals often changes a share by 10 to 60% of itself, and typically moves a centre by 0.1 eV, or by 0.3 for an early metal's d and 0.7 for a metal's p."}, "notes": ["Our DFT code projects the states on free atoms' orbitals, made orthogonal by Löwdin's method, and our own script averages over energy, so counts and shares are approximate.", "A shell's centre is the mean energy of the middle 80% of its filled states, over all its element's atoms, and its marks are the means around their 10% and 90% points. Its count includes its share of the bonds, so a formally empty shell has one too.", "Energies are from the Fermi level, and states are counted down to −12 eV, or −17 for V 3d. A shell may have gaps between its marks, so its centre is a mean and needn't be a level. Weight in a distant band can pull a mark far out, and the centre too.", "Densities of states are of both spins, and are converged to about 5%, except beside narrow peaks and in dips. Those at the Fermi level are averaged over about 0.1 eV, so beside a steep edge they take in its tail.", "The rest of the states lies in shells that aren't named, such as most elements' outer s, or in no orbital, as between the atoms. Most metals' empty p shells aren't projected on, so their neighbours' counts and shares take in part of that weight.", "These states are calculated without spin–orbit coupling, which would split Au 5d.", "The remaining notes are on the crystal's structure and ground state.", "r²SCAN can give a metal moments that are too large, or that the real one lacks, and can choose the wrong order."], "structure": {"cell": {"a": 7.276, "c": 2.774}, "sites": [["V", "4g", 0.1628, 0.6628, 0], ["Rh", "4h", 0.3671, 0.8671, 0.5], ["Au", "2b", 0, 0, 0.5]], "relaxed_in": "r²SCAN", "starting_structure": "a calculated one from the Alexandria database"}, "values": {"filled_shells": {"V 3d": {"electrons_per_atom": 3.8, "centre_eV": -2.09, "lower_mark_eV": -5.0, "upper_mark_eV": -0.3}, "Rh 4d": {"electrons_per_atom": 8.3, "centre_eV": -3.29, "lower_mark_eV": -5.3, "upper_mark_eV": -1.5}, "Au 5d": {"electrons_per_atom": 9.6, "centre_eV": -4.71, "lower_mark_eV": -5.9, "upper_mark_eV": -2.5}}, "states_at_the_fermi_level_per_eV_per_atom": 0.77, "mean_states_per_eV_per_atom_in_ranges_from_the_fermi_level": {"−1.5 to 0 eV": 0.81, "−0.3 to 0 eV": 0.89, "0 to 0.3 eV": 0.68, "0 to 1.5 eV": 1.08}, "shares_at_the_fermi_level_percent": {"V 3d": 64, "Rh 4d": 21, "Au 5d": 4, "the rest": 12}, "states_at_the_fermi_level_per_eV_per_atom_of_its_element": {"V 3d": 1.22, "Rh 4d": 0.4, "Au 5d": 0.14}}, "ground_state": {"method": "r²SCAN", "program": "our DFT code", "energy_above_hull_meV_per_atom": 81, "magnetic_order": "antiferromagnetic"}, "notes_on_the_results": {"notes": ["Within 1.5 eV of the Fermi level the density of states, per eV and atom and averaged over about 0.1 eV, is highest (1.56) at +1.00 eV. Within 1.5 eV of the Fermi level it is lowest (0.65) at +0.25 eV."]}, "run_times": {"this_property": ["Our DFT code, r²SCAN single point with density of states (20 atoms, 208 k-points, 1,176-point k-mesh for the density of states, spin-polarised): 1.7 min on 16 vCPUs (AMD EPYC)."]}}